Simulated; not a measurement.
{"conductor": "Al3Ti (D022)", "space_group": "I4/mmm (139)", "shape": "a free-standing (001) film with both faces ending in Al", "atoms_in_the_bare_cut's_repeat": "Al23Ti7", "nominal_thickness_nm_at_r²SCAN's_lattice": 3.21, "series": ["The (001) films of Al3Ti (D022) with both faces ending in Al", "Conductors' bare films of about 3 nm in thickness"], "about": "The ballistic conductance counts the channels that are open along the current, with the atoms at rest. It's the most that this perfect periodic structure could pass, with ideal contacts, and isn't a resistivity: a real line conducts far less once it's longer than a mean free path, and roughness can scatter its surface's states most.", "method": "Plane-wave PAW DFT in VASP, in r²SCAN, PBEsol and RPBE, at 450 eV, with the datasets Al and Ti_pv, about 15 Å of vacuum and no dipole correction. The structure is r²SCAN's, and in PBEsol and RPBE it's scaled evenly to that method's own bulk volume, without being relaxed again. The self-consistent run, which gives the work function, has a Gaussian smearing of 0.06 eV, and k-points that span 60 Å or more. In its fixed potential we took the bands and their slopes at 654 k-points in r²SCAN, on a mesh that is 3 times as fine near the Fermi level. Our own script then continued each level linearly across its cell of that mesh, found the chemical potential at 300 K, and averaged the number of open channels over the electrons' energies. The bulk's values are calculated likewise, along the same direction. The nominal thickness is that of a layer that holds the conductor's atoms at the bulk's mean volume for an atom. The excess energy is at 0 K, over as much of the bulk crystal as its atoms make, with the rest as Al metal. That is a lower bound, as the conductor may form a richer compound before it can stand beside that element. 1 fΩ m² is 10⁻¹⁵ Ω m², and one quantum is 77.5 µS.", "structure_found_by": "It's a flat cut through the crystal. It keeps r²SCAN's bulk lattice along its plane, in the shortest repeat. PBEsol relaxed all its atoms, both as cut and from a shaken start with no symmetry. The shaken one ended no lower, to within 9 meV, so r²SCAN then relaxed the other. Longer repeats and other packings weren't searched, so it needn't be the lowest form, and a real film might reconstruct or break up. r²SCAN's relaxation has 0.1 eV of smearing, and k-points that span 40 Å or more. With those it also tried a start with parallel moments and one with mixed signs. No moment of 0.1 μB stayed that lowers the cell by 3 meV, so the final runs start with no spin.", "tests": "Our sums gave free electrons' exact conductance within 1% in one, two and three dimensions, but they can miscount at a node or a small gap, usually upwards, unless the mesh there is very fine. Several metals' bulk conductances are within about 1% of those that a second code, our DFT code, gave by another method, and CoSi's and CuAl2's within 3%. A finer mesh moved most tested bulks' by at most about 1%. In seven films, of Cu, Ru, Mo, NiAl, MoP, CoSi and NbAs, a cutoff of 600 eV, 5 Å more vacuum, denser k-points or a finer mesh for the bands moved r²SCAN's conductance by at most 1.1%, its excess energy by 0.4% and its work function by 0.03 eV (0.7%). ", "lab_check": "The conductance hasn't been checked against measurements. The work functions missed our check, on 24 clean faces of ten elements, in films of 1.5 nm or more, against Derry, Kern and Worth's recommended values (as arXiv:1902.07811 quotes them). On average r²SCAN's were 0.28 eV (5.9%) off, PBEsol's 0.20 eV (4.2%) and RPBE's 0.41 eV (8.7%), mostly too low, where our mark was 5%. Their changes between faces were 38 to 43% off, against a mark of 35%, though about 89% had the right sign.", "results": {"r²SCAN": {"ballistic_conductance_along": {"[010]": {"in_quanta_of_2e2_over_h_per_nm_of_width": 16.2, "per_area_of_the_cross_section_per_fOhm_m2": 0.39, "the_bulk's_per_fOhm_m2": 0.551, "over_the_bulk's": 0.708, "quanta_with_the_chemical_potential_shifted_by_eV": {"-0.2": 20.0, "-0.1": 17.6, "+0.1": 15.9, "+0.2": 15.7}, "conductivity_over_the_bulk's_if_all_states_had_one_lifetime": 0.6}, "[110]": {"in_quanta_of_2e2_over_h_per_nm_of_width": 15.6, "per_area_of_the_cross_section_per_fOhm_m2": 0.378, "the_bulk's_per_fOhm_m2": 0.494, "over_the_bulk's": 0.765, "quanta_with_the_chemical_potential_shifted_by_eV": {"-0.2": 18.6, "-0.1": 16.9, "+0.1": 15.3, "+0.2": 14.8}, "conductivity_over_the_bulk's_if_all_states_had_one_lifetime": 0.6}}, "density_of_states_at_the_chemical_potential_per_eV_and_atom_of_the_conductor": 0.354, "the_bulk's_density_of_states": 0.395, "work_function_eV": 4.2, "excess_energy_eV_per_atom": 0.081, "excess_energy_per_nominal_surface_J_m2": 1.34}, "PBEsol": {"lengths_scaled_by": 0.999, "ballistic_conductance_along": {"[010]": {"in_quanta_of_2e2_over_h_per_nm_of_width": 16.0, "per_area_of_the_cross_section_per_fOhm_m2": 0.387, "the_bulk's_per_fOhm_m2": 0.55, "over_the_bulk's": 0.704, "quanta_with_the_chemical_potential_shifted_by_eV": {"-0.2": 20.0, "-0.1": 17.6, "+0.1": 15.9, "+0.2": 15.4}, "conductivity_over_the_bulk's_if_all_states_had_one_lifetime": 0.593}, "[110]": {"in_quanta_of_2e2_over_h_per_nm_of_width": 15.4, "per_area_of_the_cross_section_per_fOhm_m2": 0.372, "the_bulk's_per_fOhm_m2": 0.49, "over_the_bulk's": 0.759, "quanta_with_the_chemical_potential_shifted_by_eV": {"-0.2": 18.6, "-0.1": 16.8, "+0.1": 15.1, "+0.2": 14.4}, "conductivity_over_the_bulk's_if_all_states_had_one_lifetime": 0.593}}, "density_of_states_at_the_chemical_potential_per_eV_and_atom_of_the_conductor": 0.375, "the_bulk's_density_of_states": 0.424, "work_function_eV": 4.24, "excess_energy_eV_per_atom": 0.083, "excess_energy_per_nominal_surface_J_m2": 1.36}, "RPBE": {"lengths_scaled_by": 1.0133, "ballistic_conductance_along": {"[010]": {"in_quanta_of_2e2_over_h_per_nm_of_width": 16.4, "per_area_of_the_cross_section_per_fOhm_m2": 0.392, "the_bulk's_per_fOhm_m2": 0.537, "over_the_bulk's": 0.73, "quanta_with_the_chemical_potential_shifted_by_eV": {"-0.2": 20.2, "-0.1": 17.6, "+0.1": 16.2, "+0.2": 15.6}, "conductivity_over_the_bulk's_if_all_states_had_one_lifetime": 0.608}, "[110]": {"in_quanta_of_2e2_over_h_per_nm_of_width": 15.7, "per_area_of_the_cross_section_per_fOhm_m2": 0.375, "the_bulk's_per_fOhm_m2": 0.479, "over_the_bulk's": 0.784, "quanta_with_the_chemical_potential_shifted_by_eV": {"-0.2": 18.7, "-0.1": 16.8, "+0.1": 15.3, "+0.2": 14.7}, "conductivity_over_the_bulk's_if_all_states_had_one_lifetime": 0.608}}, "density_of_states_at_the_chemical_potential_per_eV_and_atom_of_the_conductor": 0.414, "the_bulk's_density_of_states": 0.438, "work_function_eV": 4.12, "excess_energy_eV_per_atom": 0.071, "excess_energy_per_nominal_surface_J_m2": 1.15}}, "agreement_on_the_conductance_per_area": {"[010]": {"range_across_methods_as_percent_of_their_mean": 1, "it_is": "below the bulk's in every method"}, "[110]": {"range_across_methods_as_percent_of_their_mean": 2, "it_is": "below the bulk's in every method"}}, "inside_the_film": {"about": "In r²SCAN. The shares of the conductance along [010] weigh each state by its projections on the atoms' spheres, which favour d orbitals.", "layers": 15, "spacings_of_the_top_layers_in_the_bulk_and_here_A": [[2.139, 2.044], [2.139, 2.109], [2.139, 2.144]], "percent_of_the_conductance_by_layer_from_the_top": [["Al2", 1.3], ["AlTi", 10.8], ["Al2", 0.9], ["AlTi", 13.0], ["Al2", 1.4], ["AlTi", 13.7], ["Al2", 1.6], ["AlTi", 14.7], ["Al2", 1.6], ["AlTi", 13.7], ["Al2", 1.4], ["AlTi", 13.0], ["Al2", 0.9], ["AlTi", 10.8], ["Al2", 1.3]], "surface_states": {"about": "States with over three quarters of their weight within 5 Å of the outermost atoms. We haven't tested which of them are topological.", "percent_of_the_conductance": 5, "percent_of_the_atoms_that_lie_there": 40}}, "structure_in_r²SCAN": {"repeat_A": [[3.8223, 0.0, 0.0], [0.0, 3.8223, 0.0]], "currents'_directions": {"[010]": [1.0, 0.0, 0.0], "[110]": [0.707, -0.707, 0.0]}, "atoms_A": [["Al", 1.911, 0.0, 7.584], ["Al", 3.822, 1.911, 7.584], ["Al", 1.911, 1.911, 9.686], ["Ti", 3.822, 0.0, 9.569], ["Al", 3.822, 1.911, 11.737], ["Al", 1.911, 0.0, 11.737], ["Al", 3.822, 0.0, 13.902], ["Ti", 1.911, 1.911, 13.86], ["Al", 1.911, 0.0, 16.015], ["Al", 3.822, 1.911, 16.015], ["Al", 1.911, 1.911, 18.163], ["Ti", 3.822, 0.0, 18.154], ["Al", 3.822, 1.911, 20.304], ["Al", 1.911, 0.0, 20.304], ["Al", 3.822, 0.0, 22.45], ["Ti", 1.911, 1.911, 22.45], ["Al", 1.911, 0.0, 24.596], ["Al", 3.822, 1.911, 24.596], ["Al", 1.911, 1.911, 26.737], ["Ti", 3.822, 0.0, 26.746], ["Al", 3.822, 1.911, 28.885], ["Al", 1.911, 0.0, 28.885], ["Al", 3.822, 0.0, 30.998], ["Ti", 1.911, 1.911, 31.04], ["Al", 1.911, 0.0, 33.163], ["Al", 3.822, 1.911, 33.163], ["Al", 1.911, 1.911, 35.214], ["Ti", 3.822, 0.0, 35.331], ["Al", 3.822, 1.911, 37.316], ["Al", 1.911, 0.0, 37.316]]}, "run_times": ["r²SCAN relaxation of a bulk crystal, in VASP, 4 runs (1 to 4 atoms): 12 to 144 s each on 16 vCPUs (AMD EPYC).", "r²SCAN bands of a bulk crystal, in VASP (4 atoms): 1,360 s on 32 vCPUs (Intel Xeon).", "PBEsol relaxation of a bulk crystal, in VASP, 4 runs (1 to 4 atoms): 6 to 29 s each on 16 vCPUs (AMD EPYC, Intel Xeon).", "PBEsol bands of a bulk crystal, in VASP (4 atoms): 480 s on 32 vCPUs (AMD EPYC).", "RPBE relaxation of a bulk crystal, in VASP, 4 runs (1 to 4 atoms): 6 to 50 s each on 16 vCPUs (AMD EPYC).", "RPBE bands of a bulk crystal, in VASP (4 atoms): 1,020 s on 32 vCPUs (AMD EPYC).", "PBEsol relaxation of a film, in VASP, 2 runs (30 atoms): 218 to 993 s each on 32 vCPUs (AMD EPYC, Intel Xeon).", "r²SCAN relaxation of a film, in VASP (30 atoms): 377 s on 32 vCPUs (Intel Xeon).", "r²SCAN single point of a film, in VASP, 2 runs (30 atoms): 1,296 to 1,742 s each on 32 vCPUs (AMD EPYC, Intel Xeon).", "r²SCAN bands of a film, in VASP (30 atoms): 12,345 s on 32 vCPUs (AMD EPYC).", "r²SCAN single point of a bulk crystal, in VASP, 2 runs (1 to 4 atoms): 20 to 189 s each on 16 vCPUs (AMD EPYC).", "PBEsol bands of a film, in VASP (30 atoms): 4,677 s on 32 vCPUs (AMD EPYC).", "PBEsol single point of a bulk crystal, in VASP, 2 runs (1 to 4 atoms): 5 to 34 s each on 16 vCPUs (AMD EPYC).", "RPBE bands of a film, in VASP (30 atoms): 4,383 s on 32 vCPUs (Intel Xeon).", "RPBE single point of a bulk crystal, in VASP, 2 runs (1 to 4 atoms): 37 to 52 s each on 16 vCPUs (AMD EPYC)."]}